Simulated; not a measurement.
{"formula": "BaVF6", "space_group": "C2/m", "property": "band gap", "method": {"name": "HSE06, without phonons or spin–orbit coupling", "program": "dft", "known_error": "In our tests on 44 magnetic insulators of 3d metals, HSE06 missed the measured gap, mostly an edge of absorption, by 0.7 eV on average, and was usually too wide."}, "notes": ["The least direct gap is taken within one spin.", "Excitations within a partly filled d shell can absorb light far below this gap.", "Coordinates of k are in the reciprocal axes of the conventional cell.", "The remaining notes are on the crystal's structure and ground state.", "r²SCAN+U can choose the wrong magnetic order, or give one to a crystal that really has none.", "A U can give moments to a compound with one d electron that really has none, as it does the metal SrVO₃, and VO₂, whose ions really pair.", "With a U, an order of the d orbitals can distort a crystal far more than it really does."], "caution": "The crystal's structure or ground state is in some doubt; see the notes after the results.", "values": {"band_gap_eV": 3.22, "gap_type": "indirect", "valence_top_at": "zone-boundary point k = (0, 0, 0.5)", "conduction_bottom_at": "zone-boundary point k = (0.5, 0.5, −0.5)", "least_direct_gap_eV": 3.33, "least_direct_gap_at": "zone-boundary point k = (0, 0, 0.5)", "sizes_of_the_largest_moments_within_atomic_spheres_μB": {"V": 0.78}}, "structure": {"cell": {"a": 6.439, "b": 7.445, "c": 4.817, "beta": 102.76}, "sites": [["Ba", "2a", 0, 0, 0], ["V", "2d", 0, 0.5, 0.5], ["F", "4i", 0.2284, 0, 0.577], ["F", "8j", 0.0948, 0.326, 0.7683]], "relaxed_in": "r²SCAN+U (U = 1 eV on V)", "starting_structure": "a calculated one from the Open Quantum Materials Database"}, "ground_state": {"method": "r²SCAN+U", "program": "dft", "energy_above_hull_meV_per_atom": 0, "band_gap_eV": 1.33, "magnetic_order": "ferromagnetic", "kind_of_order_is_decided_in_this_method": false}, "notes_on_the_results": {"notes": ["Both edges belong to the majority spin.", "The remaining notes are on the crystal's structure and ground state.", "The crystal's relaxation began in space group R-3m with 8 atoms in the primitive cell, and didn't keep that symmetry.", "The magnetic order is undecided, since the lowest states are too close to rank with confidence.", "The gap depends on the order: in r²SCAN+U and on the same k-points, another state, with opposed spins and no net moment, has a gap that is 0.11 eV wider."]}, "run_times": {"this_property": ["HSE06 single point with band energies (8 atoms, 75 k-points, bands at 6 k-points, spin-polarised): 31 s on 16 vCPUs (Intel Xeon)."]}}